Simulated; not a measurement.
{"property": "binding energies and charge levels of a defect pair", "host": "silicon", "formula": "Si", "space_group": "Fd-3m", "defect": "B on a site of Si next to an interstitial C", "symbol": "B_Si–C_i", "method": "The defects' values and the gaps are calculated by DFT, and not measured. The main ones are the hybrid HSE06's, with r²SCAN's beside them where those were obtained. The program is the DFT code, a plane-wave PAW code, at 420 eV, with one mean-value k-point in each supercell. In every functional the cell is held at r²SCAN's lattice, and the host's sites and the distances between them are r²SCAN's. At each charge r²SCAN relaxed many starts in the small cell (sites, bonds made or broken, spins and random moves), and the best of those in the main cell. HSE06 then relaxed the best few at the charges that might be stable, with further starts where a carrier might settle on one atom. In the main cell the lowest states' energies add r²SCAN's change from that k-point to a 2×2×2 mesh. Charged cells have Kumagai and Oba's correction (Phys. Rev. B 89, 195205), by our own code, with the static permittivity. Band edges are the perfect crystal's in the same functional, a hybrid's from a coarse mesh plus r²SCAN's change to a fine one, and they aren't shifted to the measured gap. As a check of the size, r²SCAN's lowest structures were relaxed again in the large cell. There is no spin–orbit coupling, dispersion term or vibrational energy. Each run's spin is collinear and fixed. Open shells with no net spin were tried only on dangling bonds in a covalent crystal, or where some moments had turned over by themselves. Holes on separate anions were mostly tried only with parallel spins, so their net spin is undecided.", "known_error": "Against 60 measured levels of pairs, most of them in Si and none a deep one in an oxide, this method's HSE06 missed by 0.09 eV on average and by at most 0.42, so close levels or spins may be in the wrong order, and 14 of the 60 came out metastable or at or beyond a band's edge. Against 18 measured binding energies HSE06 missed by 0.21 eV on average and by at most 0.74, nearly always binding too strongly. Other functionals' values weren't checked against measurements. Levels in wide-gap oxides and nitrides are probably less sure, since they move with the share of exact exchange. The large cell moved about 95% of r²SCAN's levels and bindings by 0.09 eV or less, though it tends to move a layered host's further. Searching 61 defects again, with three times the random moves, found a lower state in HSE06 for 5 of them, by 0.2 to 0.5 eV, and at 7 of 183 stable charges.", "definitions": "The two parts are nearest neighbours of their kinds of site, and an interstitial lies beside its partner or on an atom beside it. A binding energy is the separate parts' energy less the pair's, so it's positive where they attract. At a fixed charge the parts share it in the cheapest way that their counted states allow, which may leave a hole (h⁺) or an electron (e⁻) to the crystal. At a given Fermi level each has its own stable charge, and electrons come and go at that level. A neutral defect is the lowest of its neutral state and its charged ones with their carriers given to the crystal, at the band's edge or self-trapped. Each charge has the lowest sites, shape and spin that were found for it, so a level may join states on unlike sites. Levels are thermodynamic. Stable charges, structures and unlabelled values are HSE06's. A level at or just beyond an edge is of a localised state, and may lie inside the real gap, above all where HSE06's is too narrow. Another functional's values are for the same charges, from its own valence band, and may lie outside its own gap. They're left out where no such state was obtained in it, or its lowest isn't counted. A state isn't counted if a carrier has over 30% of its weight spread on the far half of the atoms, so shallow, hydrogen-like levels are missing, and such a donor or acceptor shows as charged across the gap. Nor is one in which the host breaks down at an extreme charge, by joining its anions with more holes than the parts bring or by further atoms leaving their sites, though most that have a milder charge's shape do count, as do most pairs with v_O at +2. Such states weren't searched in full. A state's energy is its cell's less the perfect cell's, with its electrons exchanged at the valence band's top and no reservoir for its atoms. Its nearest atoms are in Å from its middle. An atom's moment is the spin in its share of the cell, which can be a neighbour's dangling bond's. A small v is a vacancy.", "notes_with_values_in_HSE06_unless_they_name_another_method": [], "band_gap_eV": {"HSE06": 1.14, "r2SCAN": 0.77}, "binding_energies": {"at_fixed_charge": [{"reaction": "B_Si(-1) + C_i(+1) + h⁺ → B_Si–C_i(+1)", "binding_eV": {"HSE06": 1.97}}, {"reaction": "B_Si(-1) + C_i(+1) → B_Si–C_i(0)", "binding_eV": {"HSE06": 1.82, "r2SCAN": 1.79, "r2SCAN_in_the_large_cell": 1.77}}, {"reaction": "B_Si(-1) + C_i(0) → B_Si–C_i(-1)", "binding_eV": {"HSE06": 1.02, "r2SCAN": 1.08, "r2SCAN_in_the_large_cell": 1.08}}], "by_fermi_level_in_HSE06": [{"fermi_level": "the valence band's top", "reaction": "B_Si(-1) + C_i(+1) → B_Si–C_i(+1) + e⁻", "binding_eV": {"HSE06": 1.97}}, {"fermi_level": "mid-gap", "reaction": "B_Si(-1) + C_i(0) → B_Si–C_i(0) + e⁻", "binding_eV": {"HSE06": 1.58}}, {"fermi_level": "the conduction band's bottom", "reaction": "B_Si(-1) + C_i(-1) → B_Si–C_i(-1) + e⁻", "binding_eV": {"HSE06": 0.89}}], "between_neutral_defects_in_HSE06": {"binding_eV": {"HSE06": 2.15}, "with_their_carriers_in_the_crystal": ["B_Si(-1)"]}}, "stable_charges_in_HSE06": [1, 0, -1], "charge_transition_levels": [{"transition": "(+1/0)", "above_valence_band_eV": {"HSE06": 0.15, "r2SCAN": -0.1, "r2SCAN_in_the_large_cell": -0.1}, "below_conduction_band_in_HSE06_eV": 1.0}, {"transition": "(0/-1)", "above_valence_band_eV": {"HSE06": 1.13, "r2SCAN": 0.84, "r2SCAN_in_the_large_cell": 0.81}, "below_conduction_band_in_HSE06_eV": 0.01}], "parts_alone": {"B_Si": {"stable_charges_in_HSE06": [-1], "charge_transition_levels": []}, "C_i": {"stable_charges_in_HSE06": [1, 0, -1], "charge_transition_levels": [{"transition": "(+1/0)", "above_valence_band_eV": {"HSE06": 0.33, "r2SCAN": 0.13, "r2SCAN_in_the_large_cell": 0.12}, "below_conduction_band_in_HSE06_eV": 0.82}, {"transition": "(0/-1)", "above_valence_band_eV": {"HSE06": 1.01, "r2SCAN": 0.7, "r2SCAN_in_the_large_cell": 0.69}, "below_conduction_band_in_HSE06_eV": 0.13}]}}, "states": [{"method": "HSE06, with r²SCAN's change to the finer mesh in its energy", "charge": 1, "stable_for_fermi_levels_eV": [0.0, 0.15], "net_spin_μB": 0, "structure": "One B lies 0.86 Å from a 4-fold site of Si, with 1 C at 1.42 Å and 1 Si at 1.91 Å. One C lies 0.56 Å from a 4-fold site of Si, with 1 B at 1.42 Å and 3 Si at 2.03 to 2.04 Å. Those two atoms are 1.42 Å apart.", "energy_eV": {"HSE06": 232.126}, "of_which_Kumagai_Oba_correction_eV": 0.105, "nearest_atoms": ["B 0.41 -0.42 -0.41", "C -0.41 0.42 0.41", "Si 1.51 -1.52 -1.51", "Si 1.05 1.42 1.41", "Si -1.41 1.42 -1.05", "Si -1.41 -1.05 1.41"], "next_state_found": {"method": "HSE06, with r²SCAN's change to the finer mesh in its energy", "higher_by_eV": {"HSE06": 0.06}, "net_spin_μB": 0, "structure": "One C lies 0.77 Å from a 4-fold site of Si, with 1 B at 1.43 Å and 2 Si at 1.91 Å. One B lies 0.67 Å from a 4-fold site of Si, with 1 C at 1.43 Å and 2 Si at 2.06 Å. Those two atoms are 1.43 Å apart."}}, {"method": "HSE06, with r²SCAN's change to the finer mesh in its energy", "charge": 0, "stable_for_fermi_levels_eV": [0.15, 1.13], "net_spin_μB": 1, "structure": "One B lies 0.63 Å from a 4-fold site of Si, with 1 C at 1.47 Å and 2 Si at 2.04 Å. One C lies 0.84 Å from a 4-fold site of Si, with 1 B at 1.47 Å and 2 Si at 1.87 Å. Those two atoms are 1.47 Å apart. Its largest moments, in μB, are 0.56 on C.", "energy_eV": {"HSE06": 232.275}, "of_which_Kumagai_Oba_correction_eV": 0, "nearest_atoms": ["B -0.74 0.00 0.00", "C 0.74 0.00 0.00", "Si 1.42 1.23 1.23", "Si 1.41 -1.23 -1.23", "Si -1.59 -1.31 1.31", "Si -1.59 1.31 -1.31"], "next_state_found": {"method": "HSE06", "higher_by_eV": {"HSE06": 0.76}, "net_spin_μB": 1, "structure": "One B lies 0.86 Å from a 4-fold site of Si, with 1 C at 1.45 Å and 1 Si at 1.89 Å. One C lies 0.58 Å from a 4-fold site of Si, with 1 B at 1.45 Å and 3 Si at 1.99 to 2.01 Å. Those two atoms are 1.45 Å apart. Its largest moments, in μB, are 0.34 on B."}}, {"method": "HSE06, with r²SCAN's change to the finer mesh in its energy", "charge": -1, "stable_for_fermi_levels_eV": [1.13, 1.14], "net_spin_μB": 0, "structure": "One B lies 0.61 Å from a 4-fold site of Si, with 1 C at 1.48 Å and 2 Si at 2.03 to 2.05 Å. One C lies 0.87 Å from a 4-fold site of Si, with 1 B at 1.48 Å and 2 Si at 1.82 Å. Those two atoms are 1.48 Å apart.", "energy_eV": {"HSE06": 233.408}, "of_which_Kumagai_Oba_correction_eV": 0.103, "nearest_atoms": ["B -0.74 -0.02 0.02", "C 0.74 0.02 -0.02", "Si 1.38 -1.20 -1.20", "Si 1.38 1.20 1.20", "Si -1.62 -1.31 1.32", "Si -1.63 1.28 -1.28"], "next_state_found": {"method": "HSE06, with r²SCAN's change to the finer mesh in its energy", "higher_by_eV": {"HSE06": 0.32}, "net_spin_μB": 0, "structure": "One C lies between the sites, with 3 Si at 1.75 to 1.81 Å. One B lies on a 4-fold site of Si, with 4 Si at 1.95 to 2.09 Å. Those two atoms are 3.26 Å apart."}}, {"method": "HSE06, with r²SCAN's change to the finer mesh in its energy", "charge": -2, "stable_for_fermi_levels_eV": null, "net_spin_μB": 1, "structure": "One C lies between the sites, with 3 Si at 1.77 to 1.80 Å. One B lies on a 4-fold site of Si, with 4 Si at 1.98 to 2.08 Å. Those two atoms are 3.27 Å apart. Its largest moments, in μB, are 0.27 on Si.", "energy_eV": {"HSE06": 235.153}, "of_which_Kumagai_Oba_correction_eV": 0.394}], "search": {"charges_tried": [-3, -2, -1, 0, 1, 2, 3], "r2SCAN_relaxations_in_the_small_cell": 437, "r2SCAN_relaxations_in_the_main_cell": 25, "HSE06_relaxations": 10}, "host_crystal": {"lattice": "relaxed in r²SCAN", "primitive_cell_Å": ["0.0000 2.7221 -2.7221", "-2.7221 -2.7221 0.0000", "0.0000 2.7221 2.7221"], "atoms_Å": ["Si -2.0415 0.6805 -2.0416", "Si -0.6805 2.0416 2.0416"], "static_permittivity_in_r2SCAN_xx_yy_zz": [11.7, 11.7, 11.7], "supercells": {"small": {"atoms": 64, "nearest_image_Å": 10.9}, "main": {"atoms": 216, "nearest_image_Å": 16.3, "matrix": [[-3, -6, -3], [-3, 0, 3], [-3, 0, -3]], "k_point": [0.23, -0.23, -0.25]}, "large": {"atoms": 512, "nearest_image_Å": 21.8}}}, "run_times": ["search of many r²SCAN relaxations, four at a time, in the small cell, 12 runs (64 to 65 atoms): 269 to 1,164 s each on 16 vCPUs (AMD EPYC).", "r²SCAN relaxation, in the main cell, 26 runs: 70 to 252 s each on 8 vCPUs (AMD EPYC).", "HSE06 band edges, in the primitive cell (2 atoms): 7 s on 32 vCPUs (AMD EPYC).", "r²SCAN band edges, in the primitive cell, 2 runs (2 atoms): 6 to 14 s each on 32 vCPUs (AMD EPYC).", "HSE06 relaxation, in the main cell, 11 runs: 7 to 20 s each on one H100.", "r²SCAN single point, in the main cell on 2×2×2 k-points, 14 runs: 86 to 271 s each on 16 vCPUs (AMD EPYC).", "r²SCAN single point, in the main cell, 6 runs: 62 to 122 s each on 8 vCPUs (AMD EPYC).", "r²SCAN relaxation, in the large cell: 113 s on 32 vCPUs (AMD EPYC).", "r²SCAN relaxation, in the large cell, 3 runs: 8 to 17 s each on one H100."]}